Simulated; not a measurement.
{"formula": "KNaIrF6", "space_group": "P312", "property": "electric field gradients and quadrupole couplings", "method": {"name": "r²SCAN", "program": "dft", "known_error": "These runs use the DFT code's usual PAW data, as the ground state did."}, "notes": ["The gradients are for atoms at rest. Vzz is the tensor's principal value of largest size. A coupling is the size of eQVzz/h, for the isotope's tabulated quadrupole moment Q (Stone, IAEA, INDC(NDS)-0833, 2021).", "Spin–orbit coupling is left out, which can move the gradients at and beside Ir. In our tests it moved some heavy elements' by next to nothing, and Bi's in Bi₂Se₃ by over half.", "The gradients are those of the magnetic state, whose order, uneven filling of the orbitals or slight distortion can give a site a gradient or an asymmetry that the structure's symmetry forbids. Where it makes a site's atoms differ, the largest is given. An NQR line leaves out the hyperfine field of that order, which would split it.", "The gradient at Ir depends on how its open d shell is filled, which spin–orbit coupling, left out here, can change. In our tests on four salts of Fe with nearly degenerate d orbitals, the splittings were mostly 1.6 to 3 times too large.", "The remaining notes are on the crystal's structure and ground state.", "The magnetic orders were compared without spin–orbit coupling, which is strong on Ir, and can change which is lowest.", "r²SCAN can choose the wrong magnetic order, or give one to a crystal that really has none."], "caution": "The crystal's structure or ground state is in some doubt; see the notes after the results.", "values": {"sites": {"K": {"Vzz_1e21_V_per_m2": -1.03, "asymmetry": 0.0, "isotope": "39K", "quadrupole_coupling_size_MHz": 1.51, "highest_NQR_line_MHz": 0.753}, "Na": {"Vzz_1e21_V_per_m2": 0.68, "asymmetry": 0.0, "isotope": "23Na", "quadrupole_coupling_size_MHz": 1.7, "highest_NQR_line_MHz": 0.85}, "Ir": {"Vzz_1e21_V_per_m2": 45.5, "asymmetry": 0.0, "Vzz_axis": "along c", "isotope": "191Ir", "quadrupole_coupling_size_MHz": 898, "highest_NQR_line_MHz": 449}, "F": {"Vzz_1e21_V_per_m2": 16.6, "asymmetry": 0.24}}}, "structure": {"cell": {"a": 5.664, "c": 5.499}, "sites": [["K", "1a", 0, 0, 0], ["Na", "1d", "1/3", "2/3", 0.5], ["Ir", "1f", "2/3", "1/3", 0.5], ["F", "6l", 0.3858, 0.046, 0.6995]], "relaxed_in": "r²SCAN", "starting_structure": "a calculated one from the Alexandria database"}, "ground_state": {"method": "r²SCAN", "program": "dft", "energy_above_hull_meV_per_atom": 22, "magnetic_order": "ferromagnetic", "kind_of_order_is_decided_in_this_method": false}, "notes_on_the_results": {"notes": ["By Löwdin's projections in the DFT code, Ir's d orbitals hold 6.70 electrons, and dxy + dx²−y² − (dxz + dyz)/2 − dz² is +0.53, with z along the axis of Vzz. These counts move charge from anions to cations, so they compare only between sites with like neighbours, and to about 0.03 electron. A positive imbalance makes Vzz more positive, but uneven p orbitals, which aren't counted, often outweigh it.", "The gradient at Ir is less sure than the known error says.", "The remaining notes are on the crystal's structure and ground state.", "The magnetic order is undecided, since the lowest states are too close to rank with confidence.", "The gap depends on the order: in r²SCAN and on the same k-points, another state, with opposed spins and no net moment, has a gap that is 0.09 eV wider.", "Without a U, the gap in r²SCAN of a compound with moments on an open d shell can be several times too narrow.", "We don't give the band gap with spin–orbit coupling, which is in doubt."]}, "run_times": {"this_property": ["r²SCAN single point with electric field gradients (9 atoms, 384 k-points, spin-polarised): 2.4 min on 4 vCPUs (Intel Xeon).", "r²SCAN single point (9 atoms, 384 k-points, spin-polarised): 1.8 min on 4 vCPUs (Intel Xeon).", "Together these used 17 vCPU-minutes."]}}